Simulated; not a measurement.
{"series": "on hydroxylated anatase TiO₂(001), with 4.7 terminal OH per nm²: AlL₃ binds at O–H and loses L as HL", "what_changes": "the ligand L", "about": "These values are gathered from the members' own records, and the series may have further members that aren't given here. A pair of members is compared in the methods that have both. The methods disagree on it if two put it in opposite orders, each by more than any stated margin, and it's otherwise too close to tell if one is within that margin. Signs are counted likewise. A percentage is null where the mean size is within the margin. Agreement between methods doesn't show that they're right.", "quantities": [{"quantity": "the barrier from the lowest earlier minimum on the surface to the saddle, in eV", "methods_and_checks": ["Plane-wave PAW DFT on slabs in the DFT code, with no zero-point terms. A learned potential proposed the structures, r²SCAN+rVV10 converged them, and any other method is a single point on those. This sort of step missed our check against measurements. Against 4 measured apparent activation energies, of silanes with silica's OH and of water with Al–CH₃, with zero-point terms added, r²SCAN+rVV10 was off by 0.27 eV on average (31% of their mean size), and too low in 2. On the same structures the error was 0.26 eV (30%) in HSE06-D3(BJ), 0.28 eV (33%) in rev-vdW-DF2, 0.48 eV (56%) in RPBE. Of 5 differences over 0.3 eV between those cases, r²SCAN+rVV10 had the right sign in 3, and was off by 0.45 eV (55%) on average. One reference was measured in supercritical CO₂, and one is our slope through two measured rates. No barrier of a metal precursor, or on a nitride, was checked. As a rough test of energies, one molecule's ligand exchanges in r²SCAN+rVV10 released this share of a whole cycle's measured heat, which includes the film's condensation: 72% for Al₂O₃. RPBE has no dispersion term, so can put a state that dispersion binds, as it does a large adsorbed molecule, far too high. The methods' agreement is therefore also counted without it."], "members": [{"member": "Cl (monomer)", "r²SCAN+rVV10": 0.83, "HSE06-D3(BJ)": 0.94, "rev-vdW-DF2": 0.91, "RPBE": 1.26, "ωB97M-V": 1.0}, {"member": "Me (monomer)", "note": "Its own record lists a doubt.", "r²SCAN+rVV10": 0.35, "HSE06-D3(BJ)": 0.42, "rev-vdW-DF2": 0.32, "RPBE": 0.36}], "agreement": {"margin": 0.03, "all methods but RPBE": {"on_each_member's_sign": {"agree": 2, "disagree": 0}, "on_each_pair's_order": {"agree": 1, "disagree": 0}}, "all methods": {"on_each_member's_sign": {"agree": 2, "disagree": 0}, "on_each_pair's_order": {"agree": 1, "disagree": 0}}, "HSE06-D3(BJ) against r²SCAN+rVV10": {"on_each_member's_sign": {"agree": 2, "disagree": 0}, "on_each_pair's_order": {"agree": 1, "disagree": 0}, "mean_difference": 0.09, "mean_absolute_difference_as_percent_of_the_mean_size": 15.3, "mean_absolute_difference_in_changes_between_members_as_percent_of_their_mean_size": 8.3}, "rev-vdW-DF2 against r²SCAN+rVV10": {"on_each_member's_sign": {"agree": 2, "disagree": 0}, "on_each_pair's_order": {"agree": 1, "disagree": 0}, "mean_difference": 0.025, "mean_absolute_difference_as_percent_of_the_mean_size": 9.3, "mean_absolute_difference_in_changes_between_members_as_percent_of_their_mean_size": 22.9}, "RPBE against r²SCAN+rVV10": {"on_each_member's_sign": {"agree": 2, "disagree": 0}, "on_each_pair's_order": {"agree": 1, "disagree": 0}, "mean_difference": 0.22, "mean_absolute_difference_as_percent_of_the_mean_size": 37.3, "mean_absolute_difference_in_changes_between_members_as_percent_of_their_mean_size": 87.5}}}, {"quantity": "the largest rise on the whole way from the reactants to the products, any desorption included, in eV", "methods_and_checks": ["Plane-wave PAW DFT on slabs in the DFT code, with no zero-point terms. A learned potential proposed the structures, r²SCAN+rVV10 converged them, and any other method is a single point on those. This sort of step missed our check against measurements. Against 4 measured apparent activation energies, of silanes with silica's OH and of water with Al–CH₃, with zero-point terms added, r²SCAN+rVV10 was off by 0.27 eV on average (31% of their mean size), and too low in 2. On the same structures the error was 0.26 eV (30%) in HSE06-D3(BJ), 0.28 eV (33%) in rev-vdW-DF2, 0.48 eV (56%) in RPBE. Of 5 differences over 0.3 eV between those cases, r²SCAN+rVV10 had the right sign in 3, and was off by 0.45 eV (55%) on average. One reference was measured in supercritical CO₂, and one is our slope through two measured rates. No barrier of a metal precursor, or on a nitride, was checked. As a rough test of energies, one molecule's ligand exchanges in r²SCAN+rVV10 released this share of a whole cycle's measured heat, which includes the film's condensation: 72% for Al₂O₃. RPBE has no dispersion term, so can put a state that dispersion binds, as it does a large adsorbed molecule, far too high. The methods' agreement is therefore also counted without it."], "members": [{"member": "Cl (monomer)", "r²SCAN+rVV10": 0.83, "HSE06-D3(BJ)": 0.94, "rev-vdW-DF2": 0.91, "RPBE": 1.26, "ωB97M-V": 1.0}, {"member": "Me (monomer)", "note": "Its own record lists a doubt.", "r²SCAN+rVV10": 0.35, "HSE06-D3(BJ)": 0.42, "rev-vdW-DF2": 0.32, "RPBE": 0.36}], "agreement": {"margin": 0.03, "all methods but RPBE": {"on_each_member's_sign": {"agree": 2, "disagree": 0}, "on_each_pair's_order": {"agree": 1, "disagree": 0}}, "all methods": {"on_each_member's_sign": {"agree": 2, "disagree": 0}, "on_each_pair's_order": {"agree": 1, "disagree": 0}}, "HSE06-D3(BJ) against r²SCAN+rVV10": {"on_each_member's_sign": {"agree": 2, "disagree": 0}, "on_each_pair's_order": {"agree": 1, "disagree": 0}, "mean_difference": 0.09, "mean_absolute_difference_as_percent_of_the_mean_size": 15.3, "mean_absolute_difference_in_changes_between_members_as_percent_of_their_mean_size": 8.3}, "rev-vdW-DF2 against r²SCAN+rVV10": {"on_each_member's_sign": {"agree": 2, "disagree": 0}, "on_each_pair's_order": {"agree": 1, "disagree": 0}, "mean_difference": 0.025, "mean_absolute_difference_as_percent_of_the_mean_size": 9.3, "mean_absolute_difference_in_changes_between_members_as_percent_of_their_mean_size": 22.9}, "RPBE against r²SCAN+rVV10": {"on_each_member's_sign": {"agree": 2, "disagree": 0}, "on_each_pair's_order": {"agree": 1, "disagree": 0}, "mean_difference": 0.22, "mean_absolute_difference_as_percent_of_the_mean_size": 37.3, "mean_absolute_difference_in_changes_between_members_as_percent_of_their_mean_size": 87.5}}}, {"quantity": "the saddle's energy from the gas, in eV", "methods_and_checks": ["Plane-wave PAW DFT on slabs in the DFT code, with no zero-point terms. A learned potential proposed the structures, r²SCAN+rVV10 converged them, and any other method is a single point on those. This sort of step missed our check against measurements. Against 4 measured apparent activation energies, of silanes with silica's OH and of water with Al–CH₃, with zero-point terms added, r²SCAN+rVV10 was off by 0.27 eV on average (31% of their mean size), and too low in 2. On the same structures the error was 0.26 eV (30%) in HSE06-D3(BJ), 0.28 eV (33%) in rev-vdW-DF2, 0.48 eV (56%) in RPBE. Of 5 differences over 0.3 eV between those cases, r²SCAN+rVV10 had the right sign in 3, and was off by 0.45 eV (55%) on average. One reference was measured in supercritical CO₂, and one is our slope through two measured rates. No barrier of a metal precursor, or on a nitride, was checked. As a rough test of energies, one molecule's ligand exchanges in r²SCAN+rVV10 released this share of a whole cycle's measured heat, which includes the film's condensation: 72% for Al₂O₃. RPBE has no dispersion term, so can put a state that dispersion binds, as it does a large adsorbed molecule, far too high. The methods' agreement is therefore also counted without it."], "members": [{"member": "Cl (monomer)", "r²SCAN+rVV10": -1.4, "HSE06-D3(BJ)": -1.44, "rev-vdW-DF2": -1.09, "RPBE": -0.03, "ωB97M-V": -1.2}, {"member": "Me (monomer)", "note": "Its own record lists a doubt.", "r²SCAN+rVV10": -1.04, "HSE06-D3(BJ)": -1.06, "rev-vdW-DF2": -0.86, "RPBE": -0.05}], "agreement": {"margin": 0.03, "all methods but RPBE": {"on_each_member's_sign": {"agree": 2, "disagree": 0}, "on_each_pair's_order": {"agree": 1, "disagree": 0}}, "all methods": {"on_each_member's_sign": {"agree": 1, "disagree": 0, "too_close_to_tell": 1}, "on_each_pair's_order": {"agree": 0, "disagree": 0, "too_close_to_tell": 1}}, "HSE06-D3(BJ) against r²SCAN+rVV10": {"on_each_member's_sign": {"agree": 2, "disagree": 0}, "on_each_pair's_order": {"agree": 1, "disagree": 0}, "mean_difference": -0.03, "mean_absolute_difference_as_percent_of_the_mean_size": 2.5, "mean_absolute_difference_in_changes_between_members_as_percent_of_their_mean_size": 5.6}, "rev-vdW-DF2 against r²SCAN+rVV10": {"on_each_member's_sign": {"agree": 2, "disagree": 0}, "on_each_pair's_order": {"agree": 1, "disagree": 0}, "mean_difference": 0.245, "mean_absolute_difference_as_percent_of_the_mean_size": 20.1, "mean_absolute_difference_in_changes_between_members_as_percent_of_their_mean_size": 36.1}, "RPBE against r²SCAN+rVV10": {"on_each_member's_sign": {"agree": 1, "disagree": 0, "too_close_to_tell": 1}, "on_each_pair's_order": {"agree": 0, "disagree": 0, "too_close_to_tell": 1}, "mean_difference": 1.18, "mean_absolute_difference_as_percent_of_the_mean_size": 96.7, "mean_absolute_difference_in_changes_between_members_as_percent_of_their_mean_size": 105.6}}}, {"quantity": "the adsorption energy, in eV", "methods_and_checks": ["Plane-wave PAW DFT on slabs in the DFT code, with no zero-point terms. A learned potential proposed the structures, r²SCAN+rVV10 converged them, and any other method is a single point on those. This sort of step missed our check against measurements. Against 4 measured apparent activation energies, of silanes with silica's OH and of water with Al–CH₃, with zero-point terms added, r²SCAN+rVV10 was off by 0.27 eV on average (31% of their mean size), and too low in 2. On the same structures the error was 0.26 eV (30%) in HSE06-D3(BJ), 0.28 eV (33%) in rev-vdW-DF2, 0.48 eV (56%) in RPBE. Of 5 differences over 0.3 eV between those cases, r²SCAN+rVV10 had the right sign in 3, and was off by 0.45 eV (55%) on average. One reference was measured in supercritical CO₂, and one is our slope through two measured rates. No barrier of a metal precursor, or on a nitride, was checked. As a rough test of energies, one molecule's ligand exchanges in r²SCAN+rVV10 released this share of a whole cycle's measured heat, which includes the film's condensation: 72% for Al₂O₃. RPBE has no dispersion term, so can put a state that dispersion binds, as it does a large adsorbed molecule, far too high. The methods' agreement is therefore also counted without it."], "members": [{"member": "Cl (monomer)", "r²SCAN+rVV10": -2.22, "HSE06-D3(BJ)": -2.38, "rev-vdW-DF2": -2.0, "RPBE": -1.29, "ωB97M-V": -2.2}, {"member": "Me (monomer)", "note": "Its own record lists a doubt.", "r²SCAN+rVV10": -1.4, "HSE06-D3(BJ)": -1.48, "rev-vdW-DF2": -1.18, "RPBE": -0.42}], "agreement": {"margin": 0.03, "all methods but RPBE": {"on_each_member's_sign": {"agree": 2, "disagree": 0}, "on_each_pair's_order": {"agree": 1, "disagree": 0}}, "all methods": {"on_each_member's_sign": {"agree": 2, "disagree": 0}, "on_each_pair's_order": {"agree": 1, "disagree": 0}}, "HSE06-D3(BJ) against r²SCAN+rVV10": {"on_each_member's_sign": {"agree": 2, "disagree": 0}, "on_each_pair's_order": {"agree": 1, "disagree": 0}, "mean_difference": -0.12, "mean_absolute_difference_as_percent_of_the_mean_size": 6.6, "mean_absolute_difference_in_changes_between_members_as_percent_of_their_mean_size": 9.8}, "rev-vdW-DF2 against r²SCAN+rVV10": {"on_each_member's_sign": {"agree": 2, "disagree": 0}, "on_each_pair's_order": {"agree": 1, "disagree": 0}, "mean_difference": 0.22, "mean_absolute_difference_as_percent_of_the_mean_size": 12.2, "mean_absolute_difference_in_changes_between_members_as_percent_of_their_mean_size": 0.0}, "RPBE against r²SCAN+rVV10": {"on_each_member's_sign": {"agree": 2, "disagree": 0}, "on_each_pair's_order": {"agree": 1, "disagree": 0}, "mean_difference": 0.955, "mean_absolute_difference_as_percent_of_the_mean_size": 52.8, "mean_absolute_difference_in_changes_between_members_as_percent_of_their_mean_size": 6.1}}}, {"quantity": "the reaction energy, in eV", "methods_and_checks": ["Plane-wave PAW DFT on slabs in the DFT code, with no zero-point terms. A learned potential proposed the structures, r²SCAN+rVV10 converged them, and any other method is a single point on those. This sort of step missed our check against measurements. Against 4 measured apparent activation energies, of silanes with silica's OH and of water with Al–CH₃, with zero-point terms added, r²SCAN+rVV10 was off by 0.27 eV on average (31% of their mean size), and too low in 2. On the same structures the error was 0.26 eV (30%) in HSE06-D3(BJ), 0.28 eV (33%) in rev-vdW-DF2, 0.48 eV (56%) in RPBE. Of 5 differences over 0.3 eV between those cases, r²SCAN+rVV10 had the right sign in 3, and was off by 0.45 eV (55%) on average. One reference was measured in supercritical CO₂, and one is our slope through two measured rates. No barrier of a metal precursor, or on a nitride, was checked. As a rough test of energies, one molecule's ligand exchanges in r²SCAN+rVV10 released this share of a whole cycle's measured heat, which includes the film's condensation: 72% for Al₂O₃. RPBE has no dispersion term, so can put a state that dispersion binds, as it does a large adsorbed molecule, far too high. The methods' agreement is therefore also counted without it."], "members": [{"member": "Cl (monomer)", "r²SCAN+rVV10": -1.63, "HSE06-D3(BJ)": -1.72, "rev-vdW-DF2": -1.45, "RPBE": -0.9, "ωB97M-V": -1.65}, {"member": "Me (monomer)", "note": "Its own record lists a doubt.", "r²SCAN+rVV10": -3.01, "HSE06-D3(BJ)": -2.97, "rev-vdW-DF2": -2.76, "RPBE": -2.12}], "agreement": {"margin": 0.03, "all methods but RPBE": {"on_each_member's_sign": {"agree": 2, "disagree": 0}, "on_each_pair's_order": {"agree": 1, "disagree": 0}}, "all methods": {"on_each_member's_sign": {"agree": 2, "disagree": 0}, "on_each_pair's_order": {"agree": 1, "disagree": 0}}, "HSE06-D3(BJ) against r²SCAN+rVV10": {"on_each_member's_sign": {"agree": 2, "disagree": 0}, "on_each_pair's_order": {"agree": 1, "disagree": 0}, "mean_difference": -0.025, "mean_absolute_difference_as_percent_of_the_mean_size": 2.8, "mean_absolute_difference_in_changes_between_members_as_percent_of_their_mean_size": 9.4}, "rev-vdW-DF2 against r²SCAN+rVV10": {"on_each_member's_sign": {"agree": 2, "disagree": 0}, "on_each_pair's_order": {"agree": 1, "disagree": 0}, "mean_difference": 0.215, "mean_absolute_difference_as_percent_of_the_mean_size": 9.3, "mean_absolute_difference_in_changes_between_members_as_percent_of_their_mean_size": 5.1}, "RPBE against r²SCAN+rVV10": {"on_each_member's_sign": {"agree": 2, "disagree": 0}, "on_each_pair's_order": {"agree": 1, "disagree": 0}, "mean_difference": 0.81, "mean_absolute_difference_as_percent_of_the_mean_size": 34.9, "mean_absolute_difference_in_changes_between_members_as_percent_of_their_mean_size": 11.6}}}]}